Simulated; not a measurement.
{"subject": "A step of wet etching: the Ge–Ge bond of GeH₂(GeH₃)–GeH₃, attacked in water by water, helped by HF, with 3 further water molecules", "context": "The cluster is a free molecule that stands for one site of germanium, with no lattice to hold it. The etchant is met in dilute HF. Clusters and etchants are crossed systematically, so this needn't be a workable etch, and one step's rate isn't a film's etch rate.", "cluster_smiles": "[GeH3][GeH2:1][GeH3:2]", "etchant_smiles": "[OH2:3].F", "numbered_atoms": "1 is the centre, 2 leaves it, and 3 or an atom like it attacks. Protons on N, O, S and halogens are free to move, so the names are of the starting forms.", "total_charge": 0, "method": {"search": "A learned potential (OrbMol-v2), with a correction for the solvent that we fitted to DFT, searched at random for the complexes, intermediates and saddles, with protons passing directly or by way of the other molecules. It kept only paths on which the named etchant breaks the named bond, though a water may bind the centre too, and which leave the cluster's other bonds whole. So an attack by another of the molecules, on another bond or on a capping group may be faster. Most of that search ran on a quicker network that we taught to copy the potential, which then refined the lowest. All structures are closed shells, so no path by way of radicals, or of the solid's own electrons and holes, was searched.", "structures_and_vibrations": "B3LYP-D4 in PySCF, in a C-PCM continuum of water with SMD's radii (but at least 2 Å for metals), then converged the lowest candidates, followed each saddle downhill to both its ends by relaxations in short steps, and gave the vibrations, by differences of its forces. Its basis is def2-SVP on H to F, and def2-TZVP on heavier atoms without the main groups' f functions, with diffuse functions on N, chalcogens and halogens. Every structure, vibration and energy here is from DFT or beyond. ", "energies": "Final energies are single points by PySCF, in the def2-TZVPD basis with density fitting, in SMD's continuum of water at 25 °C, with SMD18's radii for Br and I and at least 2 Å for each metal. Elements past Kr have def2's scalar-relativistic core potentials, and there is no other relativity, no spin–orbit coupling and no counterpoise correction. The second continuum is C-PCM, with 1.2 times the van der Waals radii (1.32 Å for H, and at least 2.4 Å for metals) and no surface tensions. The values in a vacuum are on the same structures. There most ions with two or more negative charges don't bind their last electrons, which only the basis holds in. CCSD(T) is a composite estimate of its basis limit in a vacuum, with ωB97M-V's solvation energy added: Hartree–Fock in quadruple zeta, MP2's correlation extrapolated from triple and quadruple zeta (both by PySCF), and Psi4's DLPNO-CCSD(T) less its local MP2 in triple zeta, with its normal cut-offs, but for a tight one on pairs and looser ones on triples. The bases are jun-cc-pV(n+d)Z for H, B to F and Al to Cl, cc-pwCVnZ for the d block, and aug-cc-pwCVnZ less its highest diffuse shell for the heavier p block, with core potentials from Cu on. The d block's outer cores and the heavier p block's d shells are correlated, and other cores are frozen. On 14 small reactions of ours, the local approximation was 0.014 eV (0.6% of their mean size) from canonical CCSD(T) on average, and at most 0.04 eV (3%), and bound every complex a little too weakly.", "charges_and_bond_orders": "Charges, Wiberg's bond orders (both in intrinsic atomic orbitals) and frontier levels are ωB97M-V's in SMD. Atoms are numbered by their lines in that point's own structure, and angles are in degrees.", "free_energies": "A free energy adds to each method's energy the zero-point and thermal terms of a rigid rotor and harmonic oscillator, with Grimme's free-rotor entropy for soft modes, at 1 mol/L. Each state is the lowest arrangement that was found for it, with no symmetry number or entropy of conformers, so values are for one bond. Changes of conformer and of hydrogen bonds, the moves of protons away from an intermediate's centre or within the reactants' and products' complexes, and a metal's uptake of water are all taken to be fast.", "barriers_and_rates": "The barrier is the largest rise in free energy along the path, from the separate reactants, their complex, or any intermediate that is reached before that rise's top. B3LYP-D4, with estimated thermal terms, judges which minima off the path are so reached. But where such a minimum seemed deep enough to raise the barrier, and its way in lay within about 30 kJ/mol of that top, ωB97M-V at 25 °C settles it for all methods. Every method's barrier is along the path that is lowest by ωB97M-V, which needn't be its own lowest. Rates are Eyring's, with no tunnelling or recrossing. The continuum is that of pure water at 25 °C at every temperature, which is a rough stand-in for a hot or concentrated bath, and its own entropy is counted in the energy. Bringing molecules together costs a gas's entropy here, so a barrier from the separate reactants probably grows too fast with temperature, by roughly 15 kJ/mol in 100 K, and these rates give no reliable activation energy."}, "known_errors": "These calculations missed their check against measurements, in every method. On 31 measured rates of molecules in water, ωB97M-V's barriers are 13 kJ/mol (17%) off on average, which is over a hundredfold in rate. It orders 49 of 53 clearly different pairs of molecules' rates rightly, but its differences are about as far off as the measured ones are large. Against 19 etch rates of Si, Ge and their compounds, each taken as one site's barrier, it's 27 kJ/mol (30%) off, and orders only 16 of 21 clear pairs rightly, so it doesn't predict selectivities. Its 22 activation energies are 30 kJ/mol (51%) too low on average. No molecule tested an oxidation, fluoride's attack on Si, or any bond of Si or Ge but Si–O, and nothing tested HfO₂, ZrO₂, a low-k film or any III–V compound but AlN. For bonds of Ge, ωB97M-V rightly makes SiGe slower than Si in TMAH, but with a barrier 40 kJ/mol (46%) too high. That of Ge in H₂O₂ is 57 (83%) too high, which wrongly makes it slower than Si there, though it really etches far faster. Water's own path also runs in such a bath, so a barrier above water's doesn't mean that this etchant slows the step. In our own tests, three new searches in place of the one, with an earlier and less thorough way of following them up, moved 102 barriers by 4 kJ/mol (6%) on average, 13 of them by over 10, and by at most 26. Converging and vibrating the structures again in a triple-zeta basis on every atom moved 21 smaller cases' barriers by 1.2 kJ/mol (1.4%) on average, and by at most 4. The forces leave out the grid's response. Adding it, on a finer grid, moved 34 structures' free energies by 0.3 kJ/mol on average (0.4% of a typical barrier), and by at most 3.", "separate_reactants": {"about": "The zero of every level is the cluster alone at 1 mol/L, and the etchant together with its waters at 1 mol/L, each in the continuum.", "cluster": {"centre": "Ge2", "centre's_charge": 0.15, "centre's_neighbours": [{"atoms": "Ge2–Ge3", "group": "GeH₃, which leaves", "length_ang": 2.437, "bond_order": 0.99, "charge": 0.28}, {"atoms": "Ge2–Ge1", "group": "GeH₃", "length_ang": 2.437, "bond_order": 0.99, "charge": 0.28, "angle_from_the_leaving_atom": 111}, {"atoms": "Ge2–H7", "group": "H", "length_ang": 1.546, "bond_order": 0.97, "charge": -0.08, "angle_from_the_leaving_atom": 110}, {"atoms": "Ge2–H8", "group": "H", "length_ang": 1.546, "bond_order": 0.97, "charge": -0.08, "angle_from_the_leaving_atom": 110}], "highest_filled_eV": -9.348, "lowest_empty_eV": 1.337}, "etchant_with_its_waters": {"molecules": "HF + 4 H₂O", "highest_filled_eV": -11.544, "imaginary_modes_counted_as_real_per_cm": ["13i"]}}, "mechanism": "direct: no adduct of the new group was found to lie on the path", "lowest_path_found": [{"point": "the reactants' complex", "molecules": "Ge₃H₈ + HF + 4 H₂O", "free_energy_at_25_C_kJ_per_mol": {"ωB97M-V": 27.2, "PBE0-D3(BJ)": 25.7, "r²SCAN-D4": 26.7, "LC-ωPBE-D3(BJ)": 25.2, "ωB97M-V in C-PCM": 50.0}, "energy_without_thermal_terms_by_ωB97M-V_kJ_per_mol": -29.2, "centre": "Ge2", "centre's_charge": 0.14, "centre's_neighbours": [{"atoms": "Ge2–Ge3", "group": "GeH₃, which leaves", "length_ang": 2.438, "bond_order": 0.99, "charge": 0.27}, {"atoms": "Ge2–Ge1", "group": "GeH₃", "length_ang": 2.437, "bond_order": 1.0, "charge": 0.27, "angle_from_the_leaving_atom": 111}, {"atoms": "Ge2–H12", "group": "H", "length_ang": 1.542, "bond_order": 0.96, "charge": -0.08, "angle_from_the_leaving_atom": 110}, {"atoms": "Ge2–H13", "group": "H", "length_ang": 1.546, "bond_order": 0.97, "charge": -0.07, "angle_from_the_leaving_atom": 109}]}, {"point": "saddle 1", "what": "Between the two ends of its descents, Ge2–O6 forms, Ge2–Ge3 breaks and H19 moves from F5 to Ge3.", "unstable_mode_per_cm": "44i", "that_mode_mostly_changes": ["Ge2–Ge3", "Ge3–H19"], "free_energy_at_25_C_kJ_per_mol": {"ωB97M-V": 164.9, "PBE0-D3(BJ)": 169.7, "r²SCAN-D4": 164.6, "LC-ωPBE-D3(BJ)": 177.1, "ωB97M-V in C-PCM": 182.4}, "energy_without_thermal_terms_by_ωB97M-V_kJ_per_mol": 119.2, "centre": "Ge2", "centre's_charge": 0.62, "centre's_neighbours": [{"atoms": "Ge2–Ge3", "group": "GeH₃, which leaves", "length_ang": 3.524, "bond_order": 0.08, "charge": -0.27}, {"atoms": "Ge2–Ge1", "group": "GeH₃", "length_ang": 2.437, "bond_order": 0.97, "charge": 0.28, "angle_from_the_leaving_atom": 77}, {"atoms": "Ge2–O6", "group": "OH₂", "length_ang": 1.951, "bond_order": 0.54, "charge": -0.69, "hydrogen_bonds_accepted": 0, "angle_from_the_leaving_atom": 177}, {"atoms": "Ge2–H12", "group": "H", "length_ang": 1.533, "bond_order": 0.96, "charge": -0.06, "angle_from_the_leaving_atom": 83}, {"atoms": "Ge2–H13", "group": "H", "length_ang": 1.527, "bond_order": 0.96, "charge": -0.06, "angle_from_the_leaving_atom": 80}], "other_changing_bonds": [{"atoms": "Ge3–H19", "length_ang": 2.038, "bond_order": 0.34}, {"atoms": "F5–H19", "length_ang": 1.041, "bond_order": 0.52}]}, {"point": "the products' complex", "molecules": "Ge₂H₆O + GeH₄ + HF + 3 H₂O", "free_energy_at_25_C_kJ_per_mol": {"ωB97M-V": 39.7, "PBE0-D3(BJ)": 51.4, "r²SCAN-D4": 43.3, "LC-ωPBE-D3(BJ)": 40.7, "ωB97M-V in C-PCM": 55.3}, "energy_without_thermal_terms_by_ωB97M-V_kJ_per_mol": -3.8, "centre": "Ge2", "centre's_charge": 0.68, "centre's_neighbours": [{"atoms": "Ge2–Ge3", "group": "GeH₄, which leaves", "length_ang": 4.491, "bond_order": 0, "charge": 0.38}, {"atoms": "Ge2–Ge1", "group": "GeH₃", "length_ang": 2.434, "bond_order": 0.98, "charge": 0.28}, {"atoms": "Ge2–O6", "group": "OH", "length_ang": 1.86, "bond_order": 0.68, "charge": -0.79, "hydrogen_bonds_accepted": 1}, {"atoms": "Ge2–H12", "group": "H", "length_ang": 1.54, "bond_order": 0.94, "charge": -0.1}, {"atoms": "Ge2–H13", "group": "H", "length_ang": 1.54, "bond_order": 0.94, "charge": -0.09}], "imaginary_modes_counted_as_real_per_cm": ["8i"]}], "barrier": {"at_25_C_kJ_per_mol": {"ωB97M-V": 164.9, "PBE0-D3(BJ)": 169.7, "r²SCAN-D4": 164.6, "LC-ωPBE-D3(BJ)": 177.1, "ωB97M-V in C-PCM": 182.4}, "range_over_the_methods_kJ_per_mol": 17.8, "that_range_as_percent_of_ωB97M-V's_barrier": 11, "by_ωB97M-V_it_runs": "from the separate reactants to saddle 1", "its_parts_by_ωB97M-V_kJ_per_mol": {"energy_in_a_vacuum": 187.4, "the_continuum": -68.2, "zero_point_energy": -4.5, "thermal_enthalpy": 3.3, "minus_T_times_entropy": 46.9}, "the_same_rise_by_the_structures'_B3LYP-D4_kJ_per_mol": 175.8}, "rates": [{"celsius": 25, "barrier_by_ωB97M-V_kJ_per_mol": 164.9, "log10_of_the_rate_per_second_with_1_mol_per_L_of_etchant": {"ωB97M-V": -16.1, "PBE0-D3(BJ)": -16.9, "r²SCAN-D4": -16.1, "LC-ωPBE-D3(BJ)": -18.2, "ωB97M-V in C-PCM": -19.2}, "log10_of_the_dilute_rate_constant_from_the_separate_reactants_by_ωB97M-V_L_per_mol_s": -16.1}, {"celsius": 80, "barrier_by_ωB97M-V_kJ_per_mol": 174.5, "log10_of_the_rate_per_second_with_1_mol_per_L_of_etchant": {"ωB97M-V": -12.9, "PBE0-D3(BJ)": -13.6, "r²SCAN-D4": -12.9, "LC-ωPBE-D3(BJ)": -14.7, "ωB97M-V in C-PCM": -15.5}}], "another_path": {"mechanism": "direct: no adduct of the new group was found to lie on the path", "points": ["the reactants' complex", {"point": "held point 1", "what": "No lower saddle was found for this part, in which Ge2–O6 forms and Ge2–Ge3 breaks. In its place this is the structure relaxed with Ge2–Ge3 held apart, from which DFT falls to the bonded side when it's let go.", "force_left_on_that_bond_eV_per_ang": 0.08, "free_energy_at_25_C_kJ_per_mol": {"ωB97M-V": 175.2, "PBE0-D3(BJ)": 180.4, "r²SCAN-D4": 176.6, "LC-ωPBE-D3(BJ)": 186.4, "ωB97M-V in C-PCM": 196.4}, "energy_without_thermal_terms_by_ωB97M-V_kJ_per_mol": 135.9, "centre": "Ge2", "centre's_charge": 0.66, "centre's_neighbours": [{"atoms": "Ge2–Ge3", "group": "GeH₃, which leaves", "length_ang": 3.997, "bond_order": 0, "charge": -0.29}, {"atoms": "Ge2–Ge1", "group": "GeH₃", "length_ang": 2.436, "bond_order": 0.97, "charge": 0.29, "angle_from_the_leaving_atom": 88}, {"atoms": "Ge2–O6", "group": "OH₂", "length_ang": 1.929, "bond_order": 0.57, "charge": -0.68, "hydrogen_bonds_accepted": 0, "angle_from_the_leaving_atom": 162}, {"atoms": "Ge2–H12", "group": "H", "length_ang": 1.532, "bond_order": 0.96, "charge": -0.06, "angle_from_the_leaving_atom": 86}, {"atoms": "Ge2–H13", "group": "H", "length_ang": 1.533, "bond_order": 0.96, "charge": -0.07, "angle_from_the_leaving_atom": 62}], "other_imaginary_modes_counted_as_real_per_cm": ["18i"]}, {"point": "intermediate 1", "what": "an intermediate with the bond broken and a new group on the centre", "molecules": "Ge₂H₇O⁺ + GeH₃⁻ + F⁻ + H₃O⁺ + 2 H₂O", "free_energy_at_25_C_kJ_per_mol": {"ωB97M-V": 172.2, "PBE0-D3(BJ)": 167.8, "r²SCAN-D4": 163.1, "LC-ωPBE-D3(BJ)": 183.0, "ωB97M-V in C-PCM": 194.7}, "energy_without_thermal_terms_by_ωB97M-V_kJ_per_mol": 117.6, "centre": "Ge2", "centre's_charge": 0.67, "centre's_neighbours": [{"atoms": "Ge2–Ge3", "group": "GeH₃, which leaves", "length_ang": 4.272, "bond_order": 0, "charge": -0.3}, {"atoms": "Ge2–Ge1", "group": "GeH₃", "length_ang": 2.433, "bond_order": 0.98, "charge": 0.29, "angle_from_the_leaving_atom": 67}, {"atoms": "Ge2–O7", "group": "OH₂", "length_ang": 1.903, "bond_order": 0.6, "charge": -0.7, "hydrogen_bonds_accepted": 0, "angle_from_the_leaving_atom": 44}, {"atoms": "Ge2–H12", "group": "H", "length_ang": 1.538, "bond_order": 0.95, "charge": -0.08, "angle_from_the_leaving_atom": 102}, {"atoms": "Ge2–H13", "group": "H", "length_ang": 1.535, "bond_order": 0.95, "charge": -0.07, "angle_from_the_leaving_atom": 138}]}, {"point": "saddle 2", "what": "Between the two ends of its descents, H22 moves from O7 to Ge3 and H24 moves from O8 to F5.", "unstable_mode_per_cm": "834i", "that_mode_mostly_changes": ["O7–H22", "Ge3–H22"], "free_energy_at_25_C_kJ_per_mol": {"ωB97M-V": 161.7, "PBE0-D3(BJ)": 155.7, "r²SCAN-D4": 147.5, "LC-ωPBE-D3(BJ)": 167.7, "ωB97M-V in C-PCM": 180.9}, "energy_without_thermal_terms_by_ωB97M-V_kJ_per_mol": 121.7, "note": "By ωB97M-V, with the thermal terms, it lies under a neighbouring minimum, and so is no barrier from that side.", "centre": "Ge2", "centre's_charge": 0.67, "centre's_neighbours": [{"atoms": "Ge2–Ge3", "group": "GeH₃, which leaves", "length_ang": 4.235, "bond_order": 0, "charge": -0.15}, {"atoms": "Ge2–Ge1", "group": "GeH₃", "length_ang": 2.433, "bond_order": 0.98, "charge": 0.28, "angle_from_the_leaving_atom": 68}, {"atoms": "Ge2–O7", "group": "OH₂", "length_ang": 1.883, "bond_order": 0.64, "charge": -0.73, "hydrogen_bonds_accepted": 0, "angle_from_the_leaving_atom": 42}, {"atoms": "Ge2–H12", "group": "H", "length_ang": 1.539, "bond_order": 0.95, "charge": -0.09, "angle_from_the_leaving_atom": 105}, {"atoms": "Ge2–H13", "group": "H", "length_ang": 1.537, "bond_order": 0.95, "charge": -0.08, "angle_from_the_leaving_atom": 136}], "other_changing_bonds": [{"atoms": "Ge3–H22", "length_ang": 1.911, "bond_order": 0.47}, {"atoms": "F5–H24", "length_ang": 1.237, "bond_order": 0.33}, {"atoms": "O7–H22", "length_ang": 1.184, "bond_order": 0.44}, {"atoms": "O8–H24", "length_ang": 1.125, "bond_order": 0.51}], "other_imaginary_modes_counted_as_real_per_cm": ["8i"]}, "the products' complex"], "barrier_at_25_C_kJ_per_mol": {"ωB97M-V": 175.2, "PBE0-D3(BJ)": 180.4, "r²SCAN-D4": 176.6, "LC-ωPBE-D3(BJ)": 186.4, "ωB97M-V in C-PCM": 196.4}}, "net_reaction": {"about": "That bond's reaction with the neutral reagent, between separate molecules in the continuum with no explicit water, each at 1 mol/L but for water, which is pure. Against eight measured equilibria, ωB97M-V's net reactions are 28 kJ/mol (109%) too favourable for the four in which HF replaces a borate's OH, and 6 (47%) off on average for the rest.", "smiles": "O + [GeH3][GeH2][GeH3] >> [GeH4] + [OH][GeH2][GeH3]", "free_energy_at_25_C_kJ_per_mol": {"ωB97M-V": 8.3, "PBE0-D3(BJ)": 20.3, "r²SCAN-D4": 10.3, "LC-ωPBE-D3(BJ)": 12.8, "CCSD(T)": 15.0, "ωB97M-V in C-PCM": 9.5}, "energy_without_thermal_terms_by_ωB97M-V_kJ_per_mol": 27.6}, "other_saddles_or_held_points": {"about": "These are the structures' own B3LYP-D4 energies, with no thermal terms, above the reactants' complex. None is on the paths above.", "list": [{"between": ["the products' complex", "an intermediate with the bond broken and a new group on the centre"], "is_a_saddle": true, "energy_kJ_per_mol": 152.1, "changing_bonds_ang": ["O–H 1.02", "O–H 1.18", "F–H 1.47", "F–H 1.23", "O–H 1.13", "O–H 1.04", "O–H 1.24"]}, {"between": ["an intermediate with the bond broken and a new group on the centre", "a side reaction's product"], "is_a_saddle": true, "energy_kJ_per_mol": 160.4, "changing_bonds_ang": ["Ge–O 2.16", "Ge–H 1.87", "Ge–H 1.68", "O–H 1.04", "F–H 1.43", "F–H 1.42", "O–H 1.17", "O–H 1.04", "O–H 1.26"]}, {"between": ["the reactants' complex", "an intermediate with the bond broken and a new group on the centre"], "is_a_saddle": false, "energy_kJ_per_mol": 168.9, "changing_bonds_ang": ["Ge–Ge 4.00"]}]}, "starts_in_the_search": 8800, "series": ["Ge–GeH₃, with H or GeH₃ on the centre, in which what changes is the number of GeH₃ groups on the centre", "Ge(GeH₃)–GeH₃, with H or OH on the centre, in which what changes is the number of OH groups on the centre", "Ge(GeH₃)–GeH₃, with H or F on the centre, in which what changes is the number of F groups on the centre", "MH₂ with two M′H₃ groups, one of which leaves, in which what changes is the elements M and M′", "GeH₂(GeH₃)–GeH₃ with each etchant"], "structures_ang": {"the separate cluster": ["Ge 0.078 -1.775 1.013", "Ge -0.942 0.286 0.205", "Ge 0.616 1.564 -1.163", "H 1.325 -1.458 1.865", "H -0.905 -2.591 1.881", "H 0.518 -2.656 -0.175", "H -2.202 -0.053 -0.624", "H -1.400 1.145 1.406", "H -0.028 2.865 -1.689", "H 1.074 0.728 -2.376", "H 1.867 1.945 -0.344"], "the reactants' complex": ["Ge -1.287 -0.949 -2.065", "Ge -1.157 1.230 -0.982", "Ge 0.801 2.476 -1.728", "O -1.653 -1.441 2.010", "F -0.097 0.337 3.418", "O 1.586 1.139 1.902", "O 0.370 -2.829 0.783", "O 2.018 -0.768 0.114", "H 0.115 -1.577 -2.199", "H -2.182 -1.927 -1.274", "H -1.877 -0.801 -3.484", "H -1.115 1.061 0.550", "H -2.433 2.038 -1.312", "H 0.523 3.165 -3.081", "H 1.196 3.561 -0.704", "H 2.009 1.533 -1.914", "H -0.398 -2.375 1.213", "H -2.049 -0.917 1.296", "H -1.148 -0.786 2.539", "H 1.253 1.918 1.427", "H 1.742 0.438 1.198", "H 1.416 -1.530 0.321", "H 0.005 -3.225 -0.023", "H 0.620 0.692 2.762", "H 1.742 -0.463 -0.765"], "saddle 1": ["Ge 0.890 0.299 1.451", "Ge 0.276 -0.826 -0.623", "Ge 3.091 1.063 -1.584", "O -3.216 -0.073 -0.041", "F 0.451 2.630 -1.675", "O -1.341 -1.816 -0.159", "O -1.873 2.282 -0.191", "O -1.128 -3.087 2.109", "H 0.037 -0.306 2.585", "H 2.378 0.034 1.733", "H 0.629 1.808 1.356", "H 1.161 -2.000 -1.058", "H -0.324 -0.053 -1.795", "H 3.880 1.273 -2.940", "H 3.473 -0.451 -1.349", "H 4.148 1.703 -0.597", "H -3.822 -0.122 -0.796", "H -2.734 0.792 -0.141", "H 1.289 2.016 -1.604", "H -1.273 -2.327 0.713", "H -2.139 -1.173 -0.097", "H -1.576 2.474 0.712", "H -1.053 2.321 -0.727", "H -0.646 -3.926 2.030", "H -0.576 -2.535 2.687"], "the products' complex": ["Ge 1.028 3.160 0.270", "Ge 2.258 1.339 -0.776", "Ge -0.416 -0.397 2.386", "O -0.547 -3.267 -0.176", "F 1.332 -2.067 -1.712", "O 1.037 0.283 -1.700", "O -2.668 -1.581 -0.561", "O -1.501 0.817 -1.095", "H 0.380 4.036 -0.818", "H 2.011 4.012 1.095", "H -0.065 2.595 1.192", "H 2.950 0.371 0.201", "H 3.240 1.776 -1.879", "H -0.795 -1.809 2.872", "H 0.309 0.352 3.519", "H -1.691 0.370 2.002", "H 0.178 -2.851 -0.696", "H -0.272 -3.179 0.750", "H 1.204 -1.006 -1.700", "H 0.512 -0.510 1.171", "H -1.927 -2.226 -0.427", "H -3.182 -1.936 -1.302", "H -1.950 -0.049 -0.910", "H -1.507 1.282 -0.244", "H 0.083 0.486 -1.462"], "held point 1": ["Ge 0.889 0.489 1.160", "Ge 0.125 -0.056 -1.088", "Ge 3.149 2.162 -2.470", "O -1.584 -2.951 0.526", "F 3.633 -0.370 -0.780", "O -1.637 -0.802 -0.843", "O -3.120 0.780 0.583", "O -1.630 -1.886 3.025", "H 1.855 1.680 1.111", "H -0.356 0.864 1.991", "H 1.571 -0.739 1.783", "H 0.786 -1.227 -1.821", "H -0.215 1.115 -2.018", "H 4.438 2.895 -3.038", "H 2.456 3.439 -1.834", "H 2.322 2.140 -3.823", "H -1.584 -2.613 1.460", "H -0.739 -3.416 0.418", "H 3.440 0.469 -1.346", "H -1.616 -1.695 -0.321", "H -2.249 -0.178 -0.321", "H -3.517 1.511 0.082", "H -2.513 1.207 1.211", "H -1.375 -0.951 2.957", "H -2.528 -1.868 3.392"], "intermediate 1": ["Ge -0.402 -1.297 3.221", "Ge 0.728 0.753 2.560", "Ge -1.904 -0.737 -0.457", "O -0.575 0.652 -3.624", "F 0.903 2.735 -0.513", "O 1.694 -1.214 -0.709", "O -0.338 1.522 1.182", "O 1.490 0.997 -2.076", "H 0.242 -1.773 4.537", "H -1.895 -1.008 3.445", "H -0.217 -2.365 2.133", "H 2.101 0.586 1.887", "H 0.745 1.893 3.589", "H -3.146 -1.628 -0.023", "H -0.950 -1.973 -0.813", "H -2.395 -0.509 -1.966", "H -1.264 0.208 -3.086", "H 0.697 0.855 -2.696", "H -0.400 0.042 -4.359", "H 0.769 -1.519 -0.615", "H 1.989 -1.030 0.197", "H -0.904 0.817 0.662", "H 0.201 2.073 0.458", "H 1.238 1.780 -1.397", "H 1.595 0.143 -1.536"], "saddle 2": ["Ge -0.311 -1.338 3.176", "Ge 0.692 0.789 2.549", "Ge -1.930 -0.658 -0.446", "O -0.511 0.587 -3.692", "F 0.891 2.729 -0.601", "O 1.694 -1.234 -0.633", "O -0.395 1.482 1.176", "O 1.519 0.981 -2.059", "H 0.356 -1.811 4.481", "H -1.819 -1.148 3.408", "H -0.075 -2.378 2.069", "H 2.091 0.702 1.914", "H 0.635 1.890 3.620", "H -3.213 -1.407 0.082", "H -1.055 -1.925 -0.829", "H -2.445 -0.297 -1.903", "H -1.237 0.222 -3.150", "H 0.760 0.817 -2.701", "H -0.339 -0.091 -4.366", "H 0.768 -1.529 -0.538", "H 1.988 -1.045 0.272", "H -1.015 0.677 0.569", "H 0.120 2.020 0.482", "H 1.223 1.821 -1.372", "H 1.610 0.143 -1.506"]}, "run_times": ["search by a learned potential (OrbMol-v2) plus a model of solvation (25 atoms): 552 s on 32 vCPUs (Intel Xeon).", "convergence of saddles, with the descents to their ends, by B3LYP-D4 in C-PCM water, in PySCF, 5 runs (25 atoms): 416 to 3,655 s each on 8 vCPUs (AMD EPYC).", "relaxation of the lowest candidates by B3LYP-D4 in C-PCM water, in PySCF, 3 runs (25 atoms): 139 to 570 s each on 8 vCPUs (AMD EPYC, Intel Xeon).", "vibrations by B3LYP-D4 in C-PCM water, in PySCF, 6 runs (25 atoms): 482 to 1,010 s each on 16 vCPUs (AMD EPYC, Intel Xeon).", "def2-TZVPD single points in PySCF, in four functionals in SMD water, and in ωB97M-V also in C-PCM and a vacuum, 12 runs (3 to 25 atoms): 18 to 954 s each on 4 vCPUs (AMD EPYC).", "search by a learned potential (OrbMol-v2) plus a model of solvation, 2 runs (11 to 14 atoms): 83 to 386 s each on 16 vCPUs (AMD EPYC).", "relaxation of the lowest candidates by B3LYP-D4 in C-PCM water, in PySCF, 5 runs (3 to 14 atoms): 17 to 144 s each on 4 vCPUs (AMD EPYC).", "vibrations by B3LYP-D4 in C-PCM water, in PySCF, 5 runs (3 to 14 atoms): 7 to 233 s each on 4 vCPUs (AMD EPYC).", "search by a learned potential (OrbMol-v2) plus a model of solvation, 3 runs (3 to 9 atoms): 10 to 26 s each on 4 vCPUs (AMD EPYC)."]}